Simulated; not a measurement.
{"formula": "La6FeSn2S14", "space_group": "P3", "property": "Mössbauer parameters", "of": {"nucleus": "119Sn"}, "method": {"name": "r²SCAN", "program": "dft", "known_error": "In our tests its isomer shifts missed 27 measured ones by 0.12 mm/s on average, and its splittings were typically a quarter off, and too large for tin(II)."}, "notes": ["The parameters are for atoms at rest. Velocities are for the γ ray of 23.87 keV. The splitting has the sign of eQVzz, for the excited level's tabulated quadrupole moment Q of −132 mb (Stone, IAEA, INDC(NDS)-0833, 2021). A site's number counts its element's sites in the structure's order.", "The hyperfine field rests on the calculated magnetic order, leaves out its orbital and dipolar parts, and isn't given as a value. At Sb in Pd₂MnSb it was 15% too large (Phys. Rev. C 13, OSTI 7362589).", "The isomer shift is against CaSnO₃ or SnO₂, from the density at the nucleus by a straight line that is fitted to the measured shifts of 27 sites. How well it ranks similar crystals hasn't been tested.", "Spin–orbit coupling is left out, which can move the gradients at and beside Sn. In our tests it moved some heavy elements' by next to nothing, and Bi's in Bi₂Se₃ by over half.", "The gradients are those of the magnetic state, whose order, uneven filling of the orbitals or slight distortion can give a site a gradient or an asymmetry that the structure's symmetry forbids.", "The remaining notes are on the crystal's structure and ground state.", "r²SCAN can choose the wrong magnetic order, or give one to a crystal that really has none."], "caution": "The crystal's structure or ground state is in some doubt; see the notes after the results.", "values": {"sites": {"Sn1": {"isomer_shift_mm_per_s": 1.32, "quadrupole_splitting_mm_per_s": 0.29, "Vzz_1e21_V_per_m2": -3.44, "asymmetry": 0.07, "Vzz_axis": "along c (towards a neighbouring S)", "contact_hyperfine_field_T": null}, "Sn2": {"isomer_shift_mm_per_s": 1.31, "quadrupole_splitting_mm_per_s": 0.32, "Vzz_1e21_V_per_m2": -3.84, "asymmetry": 0.11, "Vzz_axis": "along c (towards a neighbouring S)", "contact_hyperfine_field_T": null}}, "mean_isomer_shift_mm_per_s": 1.31}, "structure": {"cell": {"a": 10.328, "c": 6.065}, "sites": [["La", "3d", 0.1347, 0.3548, 0], ["La", "3d", 0.3567, 0.2232, 0.5001], ["Fe", "1a", 0, 0, 0.2815], ["Sn", "1b", "1/3", "2/3", 0.4216], ["Sn", "1c", "2/3", "1/3", 0.927], ["S", "1b", "1/3", "2/3", 0.8097], ["S", "1c", "2/3", "1/3", 0.3145], ["S", "3d", 0.0914, 0.2419, 0.5124], ["S", "3d", 0.0912, 0.5741, 0.2573], ["S", "3d", 0.2408, 0.1472, 0.0477], ["S", "3d", 0.5145, 0.0913, 0.7628]], "relaxed_in": "r²SCAN", "starting_structure": "a guess, made by putting other elements into a known structure and scaling its cell"}, "ground_state": {"method": "r²SCAN", "program": "dft", "energy_above_hull_meV_per_atom": 1, "magnetic_order": "ferromagnetic", "kind_of_order_is_decided_in_this_method": false}, "notes_on_the_results": {"notes": ["At Sn1 the calculation gives a contact hyperfine field of +1.4 T, counted as positive along the crystal's net spin moment.", "At Sn2 the calculation gives a contact hyperfine field of +0.4 T, counted as positive along the crystal's net spin moment.", "By Löwdin's projections, Sn1's valence shell holds 1.14 s and 2.00 p electrons, of which the p orbital along the axis of Vzz holds 0.68 electrons, and the two across it 0.66 each on average; Sn2's valence shell holds 1.14 s and 1.99 p electrons, of which the p orbital along the axis of Vzz holds 0.67 electrons, and the two across it 0.66 each on average. These counts move charge from anions to cations, so they compare only between sites with like neighbours, and to about 0.03 electron. In our tests an imbalance of under 0.2 electron followed the gradient poorly. In a few test crystals an s electron was worth about +3.6 mm/s of shift, and a p electron −0.4.", "The remaining notes are on the crystal's structure and ground state.", "The magnetic order is undecided, since the lowest states are too close to rank with confidence.", "A distortion to a lower symmetry strains the crystal by up to 0.5% and shifts atoms by up to 0.05 Å, which is averaged out in the structure that is given.", "Without a U, the gap in r²SCAN of a compound with moments on an open d shell can be several times too narrow."]}, "run_times": {"this_property": ["r²SCAN single point with electric field gradients (23 atoms, 72 k-points, spin-polarised): 1.9 min on 16 vCPUs (AMD EPYC).", "r²SCAN single point (23 atoms, 72 k-points, spin-polarised): 2.5 min on 16 vCPUs (AMD EPYC).", "Together these used 70 vCPU-minutes."]}}